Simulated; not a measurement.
{"formula": "CaCoN", "space_group": "P4_2/mmc", "property": "dielectric response", "method": {"name": "r²SCAN+U (U = 2.3 eV on Co) finite displacements for the vibrations and the Born charges, by forces and Berry phases, and PBEsol+U (U = 3.32 eV on Co) perturbation theory for the electronic permittivity, at 0 K, in its magnetic order", "program": "dft", "known_error": "In our tests on magnetic insulators, nearly all with a U, PBEsol's electronic permittivity on its own structures was typically 17% above the measured one (17 crystals, whose mean errors ran from 5 to 40%), and in CrN, where it stood in as it does here, both permittivities were about 35% above those of one measured film."}, "notes": ["The indices and the reflectance, at normal incidence, hold well below the gap and above the vibrations, and the polarisability is by Clausius and Mossotti's relation. A single permittivity is a mean over directions, and the single index and the reflectance follow from the mean electronic permittivity. The principal indices are listed lowest first, and the birefringence is their spread.", "Tensors have x along a and y in the plane of a and b.", "The listed frequencies are harmonic, at Γ and transverse, with each degenerate set given once. Stability away from Γ wasn't calculated.", "The static permittivity is for a cell that keeps its shape, so it leaves out any part from a piezoelectric strain.", "The remaining notes are on the crystal's structure and ground state.", "r²SCAN can choose the wrong magnetic order, or give one to a crystal that really has none."], "caution": "Some of these results are doubtful; see the notes after them.", "structure": {"cell": {"a": 3.553, "c": 7.074}, "sites": [["Ca", "2e", 0, 0, 0.25], ["Co", "2b", 0.5, 0.5, 0], ["N", "2c", 0, 0.5, 0]], "relaxed_in": "r²SCAN", "starting_structure": "a calculated one, made by putting other elements into a structure from the Materials Project or the Crystallography Open Database and relaxing it with the learned potential PET-OMat"}, "values": {"static_permittivity": 17.0, "electronic_permittivity": 11.4, "ionic_permittivity": 5.56, "refractive_index": 3.38, "principal_refractive_indices": [3.297, 3.299, 3.533], "birefringence": 0.236, "reflectance_below_the_gap": 0.295, "electronic_polarisability_Å3_per_formula_unit": 8.55, "static_permittivity_tensor": [[18.6, 0, 0], [0, 16.2, 0], [0, 0, 16.1]], "electronic_permittivity_tensor": [[12.5, 0, 0], [0, 10.9, 0], [0, 0, 10.9]], "born_charges_e": [{"site": "Ca", "mean": 2.47, "tensor": [[2.81, 0.13, 0], [-0.06, 2.31, 0], [0, 0, 2.3]]}, {"site": "Co", "mean": -0.05, "tensor": [[-1.18, -0.17, -0.12], [-0.06, 0.52, 1.88], [0, 1.85, 0.51]]}, {"site": "N", "mean": -2.42, "tensor": [[-1.63, 0, 0], [0, -2.83, -1.46], [0, -1.42, -2.81]]}], "infrared_active_frequencies_cm-1": [127, 127, 150, 151, 178, 181, 217, 217, 217, 227, 370, 384, 385, 389, 779, 781], "permittivity_that_each_adds": [0.06, 0.06, 0.0, 0.01, 0.01, 0.0, 1.13, 1.12, 1.43, 0.09, 0.11, 0.17, 0.18, 0.39, 0.41, 0.39], "other_optical_frequencies_cm-1": [148, 152, 168, 172, 210, 210, 227, 234, 274, 295, 298, 310, 362, 371, 381, 769, 804], "highest_polar_longitudinal_frequency_cm-1": 824}, "ground_state": {"method": "r²SCAN", "program": "dft", "energy_above_hull_meV_per_atom": 0, "magnetic_order": "antiferromagnetic"}, "notes_on_the_results": {"notes": ["In r²SCAN the gap is under 0.3 eV, so the crystal was relaxed again in r²SCAN+U, with a U of 2.3 eV on Co. These results are for that crystal, and the structure that is given is the one from which it began. The new cell is 3.4% larger, with the space group Pnna, and its gap on the k-mesh is 0.61 eV. Any axes, sites and symmetries in these results are that group's.", "Perturbation theory here doesn't take r²SCAN with spin, so the electronic permittivity is PBEsol+U's, on the same structure. HSE06 gave no electronic permittivity. The response to a field didn't converge with the k-points of our usual mesh, and no finer one was run. So PBEsol stood in for HSE06, with a U of 3.32 eV on Co. In our tests PBEsol+U's value was 8 to 34% above HSE06's in seven magnets, and 81% in one with a narrow gap, so it doesn't compare well with another crystal's in HSE06.", "Of the 5.56 that the ions add to the mean permittivity, 1.43 comes from the vibration at 217 cm⁻¹ (kinetic energy 62% Ca and 38% Co), 1.13 from that at 217 cm⁻¹ (58% Ca and 41% Co) and 1.12 from that at 217 cm⁻¹ (58% Ca and 41% Co). The polar vibrations' mean frequency, weighted by what each adds and taken over inverse squares, is 245 cm⁻¹.", "The lowest optical vibration's kinetic energy is 81% Co and 16% N, and the highest one's 100% N.", "With so narrow a gap the electronic permittivity can be far off.", "A comparison in PBEsol, with a U of 3.32 eV on Co, on the crystal relaxed again, gave no result. In PBEsol+U the least direct gap is only 0.29 eV, under our limit of 0.3 eV, below which the response to a field may not be converged. That relaxation, and any run in PBEsol with phonons or Berry phases, count in this record's times, but not in its values.", "The remaining notes are on the crystal's structure and ground state.", "Calculated moments can open a gap as narrow as this crystal's in one that is really a metal, as r²SCAN's do in TaSe₂, though a real gap may also be wider."]}, "run_times": {"this_property": ["r²SCAN+U single point, 6 runs (12 atoms, spin-polarised): from 11 s (64 k-points) to 36 s (72 k-points) on 4 vCPUs (AMD EPYC), summing to 1.9 min.", "r²SCAN+U single point (12 atoms, 256 k-points, spin-polarised): 24 s on 16 vCPUs (AMD EPYC).", "r²SCAN+U search for the lowest filling of the orbitals, 3 runs (12 atoms, spin-polarised, light settings): from 17 s to 89 s (both of those: 3×3×3 k-mesh) on 4 vCPUs (AMD EPYC), summing to 2.8 min.", "r²SCAN+U relaxation, 4 runs (12 atoms, spin-polarised): from 16 s (96 k-points, 3 steps) to 25 s (200 k-points, 2 steps) on 16 vCPUs (AMD EPYC), summing to 81 s.", "r²SCAN+U single point with band energies, 2 runs (12 atoms, 200 k-points, spin-polarised): 14 s (bands at 209 k-points) and 14 s (bands at 5 k-points) on 16 vCPUs (AMD EPYC).", "r²SCAN+U finite-difference Γ-point phonons with their ground state (12 atoms, 200 k-points, spin-polarised): 16 min on 16 vCPUs (AMD EPYC).", "r²SCAN+U single point with Berry-phase polarisation, 10 runs (12 atoms, 294 k-points, spin-polarised): 23 s to 1.7 min each on 16 vCPUs (AMD EPYC), summing to 13 min.", "HSE06 single point (12 atoms, 54 k-points, spin-polarised): 8.2 min on 16 vCPUs (AMD EPYC).", "HSE06 DFPT permittivity and Born charges with their ground state (12 atoms, 54 k-points, spin-polarised): 22 min on 32 vCPUs (AMD EPYC).", "PBEsol+U single point, 9 runs (12 atoms, spin-polarised): from 6 s (36 k-points, light settings) to 33 s (256 k-points) on 4 vCPUs (AMD EPYC), summing to 2.8 min.", "PBEsol+U search for the lowest filling of the orbitals, 3 runs (12 atoms, 3×3×3 k-mesh, spin-polarised, light settings): 9 to 33 s each on 4 vCPUs (AMD EPYC), summing to 51 s.", "PBEsol+U single point with band energies, 2 runs (12 atoms, spin-polarised): 13 s (216 k-points, bands at 88 k-points) and 20 s (200 k-points, bands at 209 k-points) on 16 vCPUs (AMD EPYC).", "PBEsol+U single point with band energies, 3 runs (12 atoms, spin-polarised): from 12 s (216 k-points, bands at 3 k-points) to 33 s (200 k-points, bands at 5 k-points) on 4 vCPUs (AMD EPYC), summing to 60 s.", "PBEsol+U DFPT permittivity and Born charges with their ground state (12 atoms, 200 k-points, further k-points of its own for the field's response, spin-polarised): 7.3 min on 16 vCPUs (AMD EPYC).", "PBEsol+U relaxation (12 atoms, 96 k-points, spin-polarised, 6 steps): 17 s on 16 vCPUs (AMD EPYC).", "Together these used 25 vCPU-hours."]}}